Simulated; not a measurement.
{"formula": "Ba3Sr2Mg3", "space_group": "Immm", "property": "magnetic moments under pressure", "method": {"name": "r²SCAN, from cells of slightly less and more volume with the shape and atoms relaxed, at 0 K", "program": "dft", "known_error": "In our tests of r²SCAN on three strongly magnetic metals, the net moment's fall with pressure was within 12% of the measured one in two of them, but three times too small in YFe₂, and in 29 crystals whose d ln m/d ln V was 1 or more, another meta-GGA found no magnetic order in half, and typically differed by a factor of two in the rest."}, "caution": "The crystal's structure or ground state is in some doubt; see the notes after the results.", "structure": {"cell": {"a": 4.369, "b": 6.423, "c": 26.222}, "sites": [["Ba", "2a", 0, 0, 0], ["Ba", "4j", 0.5, 0, 0.3814], ["Sr", "4i", 0, 0, 0.2277], ["Mg", "2c", 0.5, 0.5, 0], ["Mg", "4j", 0.5, 0, 0.1174]], "relaxed_in": "r²SCAN", "starting_structure": "a calculated one from the Alexandria database"}, "values": {"log_moment_slope_with_log_volume": 0.44, "hydrostatic_bulk_modulus_GPa": 14.5}, "ground_state": {"method": "r²SCAN", "program": "dft", "energy_above_hull_meV_per_atom": 42, "magnetic_order": "ferrimagnetic"}, "notes_on_the_results": {"notes": ["With 2% less and more volume (steps of 0.02 in ln V), and the shape and atoms relaxed, in the same magnetic order, the pressure changes by +0.30 and −0.28 GPa, which is a bulk modulus of 14.5 GPa. Each 1% of volume changes a by 0.30%, b by 0.35% and c by 0.34%.", "The integral of the spin density's size, which is 0.33 μB per atom, changes by −0.92% when squeezed and by +0.83% when stretched, so d ln m/d ln V is 0.44. The net moment changes by +0.015 and −0.012 μB per formula unit.", "The remaining notes are on the crystal's structure and ground state.", "DFT often gives a metal weak moments that the real one lacks, so this one's may not be real."]}, "run_times": {"this_property": ["r²SCAN relaxation in a fixed cell, 8 runs (8 atoms, 336 k-points, spin-polarised): from 24 s (1 step) to 83 s (2 steps) on 16 vCPUs, summing to 7.0 min."]}}